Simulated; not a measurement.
{"formula": "AgVP2S6", "space_group": "P2/c", "property": "vacancy", "of": {"defect": "Ag vacancy", "charge": 0}, "method": {"name": "r²SCAN+rVV10 supercell, relaxed in a fixed cell", "program": "dft", "known_error": "In 25 pure metals the vacancy's energy was 0.3 eV from the measured one on average and up to 1.1 eV off, and five vacancies other than O's in compounds with a gap were 0.2 to 1.1 eV too low; no alloy or metallic compound was checked, and of magnetic compounds only two oxides, whose O vacancies were 0.3 and 0.9 eV too high."}, "notes": ["It is in an antiferromagnetic supercell of 60 atoms that repeats every 10.2 Å.", "In the compound the chemical potential of Ag is at most its element's, and wherever it is lower, the vacancy costs less by as much.", "This functional tends to spread holes that may really be localised, with a distortion and a deep level, and no starting structure was made to localise a single one.", "Only the neutral defect was calculated, though in a crystal with a gap a charged one may cost less.", "The remaining notes are on the crystal's structure and ground state.", "Without a U, the gap in r²SCAN+rVV10 of a compound with moments on an open d shell can be several times too narrow.", "r²SCAN+rVV10 can choose the wrong magnetic order, or give one to a crystal that really has none."], "caution": "The crystal's structure or ground state is in some doubt; see the notes after the results.", "values": {"formation_energy_with_its_atom_put_in_its_element_eV": 1.12, "the_same_with_no_atom_moved_eV": 1.24, "element_as": "fcc Ag (space group Fm-3m)", "change_of_net_moment_muB": null}, "structure": {"cell": {"a": 6.768, "b": 10.647, "c": 5.929, "beta": 106.64}, "sites": [["Ag", "2e", 0, 0.0642, 0.25], ["V", "2e", 0, 0.4183, 0.25], ["P", "4g", 0.1705, 0.2529, 0.8004], ["S", "4g", 0.2284, 0.421, 0.9911], ["S", "4g", 0.2402, 0.2694, 0.4883], ["S", "4g", 0.2826, 0.1023, 0.9852]], "relaxed_in": "r²SCAN+rVV10", "starting_structure": "a measured one from the Crystallography Open Database"}, "ground_state": {"method": "r²SCAN+rVV10", "program": "dft", "energy_above_hull_meV_per_atom": 0, "magnetic_order": "antiferromagnetic"}, "notes_on_the_results": {"notes": ["Relaxing moves the nearest atoms: 6 S by under 0.01 Å on average.", "It has a net moment of 0.23 μB. This cell's electrons don't divide between the spins in whole numbers, as a lone defect's would, so its moment is unsure. The crystal's gap in r²SCAN+rVV10 is 0.45 eV, and the vacancy leaves 1.0 holes in the valence band or near it.", "A learned potential (PET-OMat) gave DFT its first guess, and found no other low minimum by pushing the atoms around this vacancy.", "The remaining notes are on the crystal's structure and ground state.", "Against the structure on which the magnetic orders were first compared, the lowest one's relaxation strains the crystal by up to 1.6% and shifts atoms by up to 0.13 Å."]}, "run_times": {"this_property": ["The learned potential PET-OMat, relaxations of a supercell with a vacancy (59 atoms, 1 defect position): 51 s on 16 vCPUs (AMD EPYC).", "r²SCAN+rVV10 relaxation in a fixed cell, 2 runs (12 k-points, spin-polarised): 84 s (59 atoms, 7 steps) and 94 s (60 atoms, 6 steps) on 16 vCPUs (AMD EPYC).", "r²SCAN+rVV10 single point, 5 runs (spin-polarised): from 16 s (20 atoms, 36 k-points) to 2.1 min (59 atoms, 36 k-points) on 16 vCPUs (AMD EPYC), summing to 4.7 min.", "Together these used 2.3 vCPU-hours.", "Its runs, timed or not, include those on the perfect crystal, but not any shared ones behind its element's energy."]}}